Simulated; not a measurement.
{"formula": "Pb3Bi2S6", "space_group": "Cmcm", "property": "the elastic constants, and the bulk, shear and Young's moduli", "method": {"name": "small strains, starting from the crystal as relaxed in r²SCAN+rVV10", "program": "our DFT code", "run_in": "r²SCAN+rVV10", "as_run": ["Our DFT code strained the relaxed crystal, in r²SCAN+rVV10."], "in_general": "The cell is strained slightly along each independent direction, its atoms are relaxed, and the elastic constants are read from the stresses, in the ground state's own method and magnetic order. The moduli are Hill's means for a dense polycrystal at 0 K. They say how a perfect crystal gives at first, and nothing of when it yields or breaks. Our DFT code, VASP or ABINIT gives the forces and stresses, and our own scripts fit the constants to them. Outside our DFT code they also relax the atoms, and they correct VASP's stress for its cutoff.", "caveats": ["The real crystal has Pb and Bi mixed almost equally on two sites. This is an ordered model of it, with Bi on the one that it seems to prefer."]}, "notes": ["Our DFT code strained the relaxed crystal, in r²SCAN+rVV10."], "values": {"bulk_modulus_in_GPa": 55, "shear_modulus_in_GPa": 22, "Young's_modulus_in_GPa": 58}, "structure": {"cell": {"a": 4.088, "b": 13.392, "c": 20.708}, "sites": [["Pb", "4c", 0, 0.1831, 0.25], ["Bi", "8f", 0, 0.084, 0.6332], ["Pb", "8f", 0, 0.3567, 0.5468], ["S", "4a", 0, 0, 0], ["S", "4c", 0, 0.8298, 0.25], ["S", "8f", 0, 0.2736, 0.1051], ["S", "8f", 0, 0.4505, 0.6644]], "relaxed_in": "r²SCAN+rVV10", "starting_structure": "a guess, made by exchanging Pb and Bi on two sites of an entry of the Crystallography Open Database"}, "notes_on_the_results": {"notes": ["Elastic constants in GPa (atoms relaxed under strains of about 1%, x along a and y in the plane of a and b): C₁₁ = 98.1, C₁₂ = 41.8, C₁₃ = 31.9, C₂₂ = 74.9, C₂₃ = 39.4, C₃₃ = 97.2, C₄₄ = 9.5, C₅₅ = 21.2, C₆₆ = 40.0.", "A polycrystal, by Hill's mean: bulk modulus 55.0 GPa, shear modulus 21.9 GPa, Young's modulus 58.1 GPa, Poisson's ratio 0.32."]}, "run_times": {"this_calculation": ["Our DFT code, r²SCAN+rVV10 relaxation in a fixed cell for the elastic constants, 7 runs (22 atoms, 90 k-points): from 21 s (3 steps) to 1.9 min (7 steps) on 16 vCPUs, summing to 8.2 min.", "Our DFT code, r²SCAN+rVV10 single point for the elastic constants (22 atoms, 90 k-points): 10 s on 16 vCPUs (AMD EPYC).", "Together these used 2.2 vCPU-hours."]}}